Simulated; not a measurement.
{"material": "amorphous Hf₀.₈Si₀.₂O₁.₇₁N₀.₁₉ on GaN", "family": "amorphous insulators on GaN and silicon carbide", "design": {"channel": "GaN", "host": "Hf", "guest": "Si", "share": 0.2, "nitrogen": 0.1}, "what": "one periodic stack of amorphous Hf₀.₈Si₀.₂O₁.₇₁N₀.₁₉ and GaN(0001), with two interfaces", "formula": "Ga120Hf30H18N128O73Si8", "method": "Quenched from the melt with the learned potential PET-MAD, and partly relaxed in r²SCAN with the channel's inner planes held. The barriers use this stack's line-up, HSE06 edges for the channel, and dielectric-dependent PBE0 edges for the vibrating glass. The channel is two mirrored halves, whose backs are capped with hydrogen and face each other across a gap.", "check_against_measurements": {"summary": "Barriers for holes were compared with 18 photoemission values from three groups, mostly of simple oxides on GaN. A change of insulator within one group's values was 0.63 eV off, against 1.03 eV for predicting no change, but among the metal oxides alone it was hardly better than predicting no change. Barriers for electrons failed the same check (1.6 eV off, no better than no change), and oxynitrides, the interface's own dipole and the other properties are unchecked.", "properties": {"barrier for holes": {"bar": "missed, with an error in a change of 0.63 eV, where 0.5 was allowed and predicting no change gives 1.03", "least_change_taken_as_resolved": "0.65 eV"}}, "failed": {"barrier for electrons": "an error in a change of 1.63 eV, against a bar of 0.50 and 1.60 for predicting no change"}}, "known_limit": "Against 12 measured cases on GaN and SiC, ten of this method's conduction edges were within about 0.8 eV, as often high as low. MgO's was about 3 eV too low, and that of an oxide of Al and Ti 1.5 eV too high. So a change in the barrier for electrons between insulators was no better than predicting none.", "caveats": ["By our own rule, a cell is partly crystallised if its cations' strongest Bragg peak is over half a perfect crystal's. Glassy ones have 0.15 to 0.4 of it, and some lie between.", "The hybrid's gaps of these glasses can miss those of real films by about 2 eV either way. Silica's is 9.9 eV against a measured 8.9 (Afanas'ev and Stesmans, 2000), and MgO's barriers on GaN are 2.3 eV for holes and 0.1 for electrons, against a measured 1.2 and 2.8 (Supardan and colleagues, 2019)."], "against_photoemission": "This very pair wasn't compared. In the check's HfO₂ on GaN, the barrier for holes is 0.31 eV above the median of 2 series of measurements (whose values span 1.3 eV). Nitrogen moves the valence edge, and this design may miss by another amount.", "quench_ps": 13.8, "partly_crystallised": false, "strongest_bragg_peak_of_the_cations": 0.345, "barriers_ev": {"electrons": 1.761, "holes": 0.885}, "r2scan_gap_at_one_k_point_ev": 1.936, "largest_force_left_ev_angstrom": 0.059, "structure_from_learned_potential": {"lattice_angstrom": [[9.567, 5.524, 0.0], [-9.567, 5.524, 0.0], [0.0, 0.0, 46.044]], "sites_fractional": [["Ga", 0.0012, 0.5004, 0.6083], ["Ga", 0.1677, 0.833, 0.6086], ["Ga", 0.9976, 0.9988, 0.6085], ["Ga", 0.1657, 0.3318, 0.6087], ["Ga", 0.3312, 0.6655, 0.6093], ["Ga", 0.3312, 0.1655, 0.6088], ["Ga", 0.4992, 0.5016, 0.6091], ["Ga", 0.6632, 0.8325, 0.6102], ["Ga", 0.4982, 0.003, 0.6097], ["Ga", 0.6697, 0.3343, 0.6087], ["Ga", 0.8342, 0.6704, 0.6097], ["Ga", 0.8314, 0.1684, 0.6098], ["N", 0.1669, 0.6648, 0.5947], ["N", 0.3322, 0.9993, 0.595], ["N", 0.1646, 0.1647, 0.5947], ["N", 0.3328, 0.5004, 0.5958], ["N", 0.4969, 0.8325, 0.5963], ["N", 0.5014, 0.3352, 0.5961], ["N", 0.6661, 0.6685, 0.5956], ["N", 0.829, 0.9994, 0.5957], ["N", 0.6661, 0.1681, 0.5949], ["N", 0.836, 0.5042, 0.5956], ["N", 0.0009, 0.8337, 0.5956], ["N", 0.9987, 0.3336, 0.5951], ["Ga", 0.1669, 0.6663, 0.5526], ["Ga", 0.3335, 0.9998, 0.5529], ["Ga", 0.1664, 0.1662, 0.5527], ["Ga", 0.3333, 0.5002, 0.553], ["Ga", 0.4998, 0.8333, 0.5534], ["Ga", 0.5003, 0.3336, 0.5532], ["Ga", 0.6668, 0.6673, 0.5531], ["Ga", 0.8324, 0.9999, 0.5532], ["Ga", 0.6667, 0.1668, 0.5529], ["Ga", 0.8339, 0.5009, 0.553], ["Ga", 0.0001, 0.8333, 0.553], ["Ga", 0.9996, 0.3331, 0.5529], ["N", 0.0, 0.5, 0.5391], ["N", 0.1667, 0.8333, 0.5391], ["N", 0.0, 0.0, 0.5391], ["N", 0.1667, 0.3333, 0.5391], ["N", 0.3333, 0.6667, 0.5391], ["N", 0.3333, 0.1667, 0.5391], ["N", 0.5, 0.5, 0.5391], ["N", 0.6667, 0.8333, 0.5391], ["N", 0.5, 0.0, 0.5391], ["N", 0.6667, 0.3333, 0.5391], ["N", 0.8333, 0.6667, 0.5391], ["N", 0.8333, 0.1667, 0.5391], ["Ga", 0.0, 0.5, 0.4966], ["Ga", 0.1667, 0.8333, 0.4966], ["Ga", 0.0, 0.0, 0.4966], ["Ga", 0.1667, 0.3333, 0.4966], ["Ga", 0.3333, 0.6667, 0.4966], ["Ga", 0.3333, 0.1667, 0.4966], ["Ga", 0.5, 0.5, 0.4966], ["Ga", 0.6667, 0.8333, 0.4966], ["Ga", 0.5, 0.0, 0.4966], ["Ga", 0.6667, 0.3333, 0.4966], ["Ga", 0.8333, 0.6667, 0.4966], ["Ga", 0.8333, 0.1667, 0.4966], ["N", 0.1667, 0.6667, 0.4827], ["N", 0.3333, 1.0, 0.4827], ["N", 0.1667, 0.1667, 0.4827], ["N", 0.3333, 0.5, 0.4827], ["N", 0.5, 0.8333, 0.4827], ["N", 0.5, 0.3333, 0.4827], ["N", 0.6667, 0.6667, 0.4827], ["N", 0.8333, 1.0, 0.4827], ["N", 0.6667, 0.1667, 0.4827], ["N", 0.8333, 0.5, 0.4827], ["N", 0.0, 0.8333, 0.4827], ["N", 1.0, 0.3333, 0.4827], ["Ga", 0.1667, 0.6667, 0.4401], ["Ga", 0.3333, 1.0, 0.4401], ["Ga", 0.1667, 0.1667, 0.4401], ["Ga", 0.3333, 0.5, 0.4401], ["Ga", 0.5, 0.8333, 0.4401], ["Ga", 0.5, 0.3333, 0.4401], ["Ga", 0.6667, 0.6667, 0.4401], ["Ga", 0.8333, 1.0, 0.4401], ["Ga", 0.6667, 0.1667, 0.4401], ["Ga", 0.8333, 0.5, 0.4401], ["Ga", 0.0, 0.8333, 0.4401], ["Ga", 1.0, 0.3333, 0.4401], ["N", 0.0, 0.5, 0.4262], ["N", 0.1667, 0.8333, 0.4262], ["N", 0.0, 0.0, 0.4262], ["N", 0.1667, 0.3333, 0.4262], ["N", 0.3333, 0.6667, 0.4262], ["N", 0.3333, 0.1667, 0.4262], ["N", 0.5, 0.5, 0.4262], ["N", 0.6667, 0.8333, 0.4262], ["N", 0.5, 0.0, 0.4262], ["N", 0.6667, 0.3333, 0.4262], ["N", 0.8333, 0.6667, 0.4262], ["N", 0.8333, 0.1667, 0.4262], ["Ga", 0.0, 0.5, 0.3837], ["Ga", 0.1667, 0.8333, 0.3837], ["Ga", 0.0, 0.0, 0.3837], ["Ga", 0.1667, 0.3333, 0.3837], ["Ga", 0.3333, 0.6667, 0.3837], ["Ga", 0.3333, 0.1667, 0.3837], ["Ga", 0.5, 0.5, 0.3837], ["Ga", 0.6667, 0.8333, 0.3837], ["Ga", 0.5, 0.0, 0.3837], ["Ga", 0.6667, 0.3333, 0.3837], ["Ga", 0.8333, 0.6667, 0.3837], ["Ga", 0.8333, 0.1667, 0.3837], ["N", 0.1667, 0.6667, 0.3698], ["N", 0.3333, 1.0, 0.3698], ["N", 0.1667, 0.1667, 0.3698], ["N", 0.3333, 0.5, 0.3698], ["N", 0.5, 0.8333, 0.3698], ["N", 0.5, 0.3333, 0.3698], ["N", 0.6667, 0.6667, 0.3698], ["N", 0.8333, 1.0, 0.3698], ["N", 0.6667, 0.1667, 0.3698], ["N", 0.8333, 0.5, 0.3698], ["N", 0.0, 0.8333, 0.3698], ["N", 1.0, 0.3333, 0.3698], ["H", 0.3333, 1.0, 0.3477], ["H", 0.1667, 0.1667, 0.3477], ["H", 0.3333, 0.5, 0.3477], ["H", 0.5, 0.8333, 0.3477], ["H", 0.6667, 0.6667, 0.3477], ["H", 0.6667, 0.1667, 0.3477], ["H", 0.8333, 0.5, 0.3477], ["H", 0.0, 0.8333, 0.3477], ["H", 1.0, 0.3333, 0.3477], ["Ga", 0.0004, 0.503, 0.0012], ["Ga", 0.167, 0.8393, 0.0011], ["Ga", 0.0028, 0.0086, 0.0025], ["Ga", 0.1645, 0.3354, 0.0017], ["Ga", 0.329, 0.6688, 0.001], ["Ga", 0.3336, 0.1722, 0.0007], ["Ga", 0.5, 0.5049, 0.0011], ["Ga", 0.6634, 0.8394, 0.9991], ["Ga", 0.4953, 0.005, 0.9979], ["Ga", 0.6641, 0.3384, 0.0009], ["Ga", 0.8314, 0.6718, 0.001], ["Ga", 0.8277, 0.1691, 0.9986], ["N", 0.1644, 0.6702, 0.0145], ["N", 0.3323, 0.005, 0.0146], ["N", 0.1672, 0.1721, 0.0157], ["N", 0.3314, 0.5024, 0.0142], ["N", 0.4964, 0.8376, 0.0134], ["N", 0.5003, 0.3395, 0.0148], ["N", 0.6667, 0.6748, 0.0142], ["N", 0.8316, 0.0043, 0.0127], ["N", 0.6634, 0.1704, 0.0137], ["N", 0.8333, 0.5051, 0.0137], ["N", 0.998, 0.8381, 0.0142], ["N", 0.9959, 0.3324, 0.0141], ["Ga", 0.1666, 0.6672, 0.0568], ["Ga", 0.334, 0.0008, 0.0565], ["Ga", 0.1675, 0.1675, 0.0573], ["Ga", 0.3333, 0.5002, 0.0567], ["Ga", 0.4997, 0.8344, 0.0559], ["Ga", 0.5001, 0.3339, 0.0568], ["Ga", 0.6669, 0.6682, 0.0565], ["Ga", 0.8325, 0.0006, 0.0561], ["Ga", 0.666, 0.1666, 0.056], ["Ga", 0.8332, 0.5004, 0.0565], ["Ga", 1.0, 0.8337, 0.0567], ["Ga", 0.999, 0.3324, 0.0565], ["N", 0.0, 0.5, 0.0703], ["N", 0.1667, 0.8333, 0.0703], ["N", 0.0, 0.0, 0.0703], ["N", 0.1667, 0.3333, 0.0703], ["N", 0.3333, 0.6667, 0.0703], ["N", 0.3333, 0.1667, 0.0703], ["N", 0.5, 0.5, 0.0703], ["N", 0.6667, 0.8333, 0.0703], ["N", 0.5, 0.0, 0.0703], ["N", 0.6667, 0.3333, 0.0703], ["N", 0.8333, 0.6667, 0.0703], ["N", 0.8333, 0.1667, 0.0703], ["Ga", 0.0, 0.5, 0.1128], ["Ga", 0.1667, 0.8333, 0.1128], ["Ga", 0.0, 0.0, 0.1128], ["Ga", 0.1667, 0.3333, 0.1128], ["Ga", 0.3333, 0.6667, 0.1128], ["Ga", 0.3333, 0.1667, 0.1128], ["Ga", 0.5, 0.5, 0.1128], ["Ga", 0.6667, 0.8333, 0.1128], ["Ga", 0.5, 0.0, 0.1128], ["Ga", 0.6667, 0.3333, 0.1128], ["Ga", 0.8333, 0.6667, 0.1128], ["Ga", 0.8333, 0.1667, 0.1128], ["N", 0.1667, 0.6667, 0.1267], ["N", 0.3333, 1.0, 0.1267], ["N", 0.1667, 0.1667, 0.1267], ["N", 0.3333, 0.5, 0.1267], ["N", 0.5, 0.8333, 0.1267], ["N", 0.5, 0.3333, 0.1267], ["N", 0.6667, 0.6667, 0.1267], ["N", 0.8333, 1.0, 0.1267], ["N", 0.6667, 0.1667, 0.1267], ["N", 0.8333, 0.5, 0.1267], ["N", 0.0, 0.8333, 0.1267], ["N", 1.0, 0.3333, 0.1267], ["Ga", 0.1667, 0.6667, 0.1692], ["Ga", 0.3333, 1.0, 0.1692], ["Ga", 0.1667, 0.1667, 0.1692], ["Ga", 0.3333, 0.5, 0.1692], ["Ga", 0.5, 0.8333, 0.1692], ["Ga", 0.5, 0.3333, 0.1692], ["Ga", 0.6667, 0.6667, 0.1692], ["Ga", 0.8333, 1.0, 0.1692], ["Ga", 0.6667, 0.1667, 0.1692], ["Ga", 0.8333, 0.5, 0.1692], ["Ga", 0.0, 0.8333, 0.1692], ["Ga", 1.0, 0.3333, 0.1692], ["N", 0.0, 0.5, 0.1831], ["N", 0.1667, 0.8333, 0.1831], ["N", 0.0, 0.0, 0.1831], ["N", 0.1667, 0.3333, 0.1831], ["N", 0.3333, 0.6667, 0.1831], ["N", 0.3333, 0.1667, 0.1831], ["N", 0.5, 0.5, 0.1831], ["N", 0.6667, 0.8333, 0.1831], ["N", 0.5, 0.0, 0.1831], ["N", 0.6667, 0.3333, 0.1831], ["N", 0.8333, 0.6667, 0.1831], ["N", 0.8333, 0.1667, 0.1831], ["Ga", 0.0, 0.5, 0.2256], ["Ga", 0.1667, 0.8333, 0.2256], ["Ga", 0.0, 0.0, 0.2256], ["Ga", 0.1667, 0.3333, 0.2256], ["Ga", 0.3333, 0.6667, 0.2256], ["Ga", 0.3333, 0.1667, 0.2256], ["Ga", 0.5, 0.5, 0.2256], ["Ga", 0.6667, 0.8333, 0.2256], ["Ga", 0.5, 0.0, 0.2256], ["Ga", 0.6667, 0.3333, 0.2256], ["Ga", 0.8333, 0.6667, 0.2256], ["Ga", 0.8333, 0.1667, 0.2256], ["N", 0.1667, 0.6667, 0.2395], ["N", 0.3333, 1.0, 0.2395], ["N", 0.1667, 0.1667, 0.2395], ["N", 0.3333, 0.5, 0.2395], ["N", 0.5, 0.8333, 0.2395], ["N", 0.5, 0.3333, 0.2395], ["N", 0.6667, 0.6667, 0.2395], ["N", 0.8333, 1.0, 0.2395], ["N", 0.6667, 0.1667, 0.2395], ["N", 0.8333, 0.5, 0.2395], ["N", 0.0, 0.8333, 0.2395], ["N", 1.0, 0.3333, 0.2395], ["H", 0.3333, 1.0, 0.2617], ["H", 0.1667, 0.1667, 0.2617], ["H", 0.3333, 0.5, 0.2617], ["H", 0.5, 0.8333, 0.2617], ["H", 0.6667, 0.6667, 0.2617], ["H", 0.6667, 0.1667, 0.2617], ["H", 0.8333, 0.5, 0.2617], ["H", 0.0, 0.8333, 0.2617], ["H", 1.0, 0.3333, 0.2617], ["Hf", 0.7758, 0.6113, 0.8316], ["O", 0.3349, 0.5014, 0.9154], ["Si", 0.6669, 0.4914, 0.7692], ["Si", 0.1655, 0.6644, 0.6621], ["O", 0.9774, 0.4771, 0.7402], ["O", 0.7099, 0.3659, 0.6487], ["Hf", 0.0058, 0.1673, 0.6707], ["Hf", 0.8399, 0.3492, 0.935], ["Hf", 0.0286, 0.3097, 0.7448], ["O", 0.2609, 0.7265, 0.7994], ["O", 0.6035, 0.6319, 0.9077], ["O", 0.6612, 0.2018, 0.9134], ["O", 0.2818, 0.9923, 0.7113], ["N", 0.9696, 0.8372, 0.713], ["O", 0.138, 0.1282, 0.6958], ["O", 0.0421, 0.0379, 0.9614], ["Hf", 0.4414, 0.4958, 0.8785], ["O", 0.1489, 0.7837, 0.7525], ["O", 0.9935, 0.3041, 0.7017], ["O", 0.3126, 0.6438, 0.9607], ["O", 0.0101, 0.1152, 0.7527], ["O", 0.1676, 0.7963, 0.6474], ["O", 0.1525, 0.3099, 0.6477], ["O", 0.6646, 0.3601, 0.96], ["O", 0.0168, 0.0751, 0.8662], ["O", 0.6876, 0.7618, 0.8373], ["O", 0.9936, 0.6422, 0.7991], ["O", 0.6597, 0.3399, 0.7554], ["Hf", 0.6735, 0.5253, 0.9337], ["O", 0.6788, 0.2074, 0.8553], ["O", 0.9696, 0.9858, 0.6486], ["Hf", 0.9731, 0.656, 0.7227], ["O", 0.3611, 0.0256, 0.9078], ["Si", 0.6724, 0.0597, 0.854], ["O", 0.3181, 0.2268, 0.7339], ["Hf", 0.1563, 0.4806, 0.9319], ["Hf", 0.4885, 0.6784, 0.9365], ["O", 0.5204, 0.0155, 0.6487], ["Hf", 0.8448, 0.8342, 0.6791], ["O", 0.6781, 0.6322, 0.7926], ["Hf", 0.2716, 0.8426, 0.927], ["O", 0.2669, 0.3255, 0.8684], ["O", 0.1867, 0.9169, 0.8017], ["Hf", 0.1117, 0.021, 0.7312], ["N", 0.4838, 0.0168, 0.9573], ["Hf", 0.0177, 0.6645, 0.8814], ["O", 0.1608, 0.6388, 0.9098], ["O", 0.9859, 0.3453, 0.9118], ["O", 0.3863, 0.4845, 0.707], ["Hf", 0.3428, 0.8458, 0.7234], ["N", 0.0872, 0.8284, 0.9076], ["O", 0.2493, 0.3989, 0.7546], ["Hf", 0.2866, 0.5742, 0.7777], ["Hf", 0.0957, 0.9536, 0.8349], ["Hf", 0.9805, 0.8538, 0.9376], ["N", 0.3288, 0.1959, 0.9606], ["Hf", 0.8618, 0.0582, 0.7915], ["O", 0.6957, 0.8776, 0.784], ["Hf", 0.8297, 0.9081, 0.8704], ["O", 0.7949, 0.1628, 0.9584], ["O", 0.8523, 0.8778, 0.9108], ["N", 0.9301, 0.7848, 0.8542], ["O", 0.0798, 0.44, 0.7859], ["O", 0.9995, 0.0188, 0.8085], ["Hf", 0.6336, 0.0092, 0.9316], ["Hf", 0.6614, 0.4961, 0.673], ["Hf", 0.3459, 0.1698, 0.6885], ["O", 0.5298, 0.3318, 0.6956], ["O", 0.7221, 0.449, 0.8007], ["Hf", 0.6545, 0.0029, 0.6735], ["O", 0.158, 0.6855, 0.6973], ["O", 0.5186, 0.4701, 0.7556], ["O", 0.6066, 0.483, 0.8564], ["O", 0.2445, 0.084, 0.8614], ["O", 0.4623, 0.8275, 0.9162], ["Si", 0.6259, 0.7392, 0.8039], ["O", 0.5176, 0.9401, 0.8435], ["N", 0.8339, 0.1796, 0.6511], ["O", 0.1582, 0.314, 0.9602], ["O", 0.0043, 0.4762, 0.9618], ["O", 0.1881, 0.7489, 0.8556], ["N", 0.8337, 0.217, 0.7686], ["O", 0.5315, 0.5445, 0.9619], ["O", 0.6599, 0.6658, 0.6948], ["Si", 0.144, 0.768, 0.7882], ["O", 0.4855, 0.831, 0.6968], ["Si", 0.1818, 0.1851, 0.9485], ["O", 0.6996, 0.1799, 0.7013], ["Hf", 0.3554, 0.7566, 0.8404], ["O", 0.3308, 0.6822, 0.7441], ["O", 0.8564, 0.5071, 0.8534], ["Hf", 0.4769, 0.6465, 0.679], ["O", 0.0253, 0.514, 0.6513], ["O", 0.643, 0.8547, 0.9585], ["O", 0.6427, 0.8255, 0.6518], ["O", 0.1669, 0.1617, 0.9138], ["O", 0.7913, 0.0624, 0.8321], ["Hf", 0.6581, 0.1722, 0.7434], ["Hf", 0.8526, 0.3463, 0.6754], ["O", 0.7091, 0.003, 0.8847], ["Si", 0.3768, 0.3932, 0.7357], ["O", 0.8356, 0.5126, 0.6948], ["Hf", 0.469, 0.1752, 0.9342], ["O", 0.3312, 0.1551, 0.6477], ["O", 0.4888, 0.9941, 0.7482], ["O", 0.8174, 0.6772, 0.6497], ["O", 0.1532, 0.8398, 0.9616], ["O", 0.824, 0.9949, 0.6937], ["O", 0.4562, 0.6645, 0.8044], ["O", 0.8323, 0.6825, 0.9597], ["N", 0.8232, 0.5024, 0.9098], ["O", 0.3925, 0.6249, 0.8608], ["Hf", 0.6865, 0.3654, 0.8771], ["O", 0.8222, 0.5899, 0.7539], ["Hf", 0.8908, 0.4467, 0.7793], ["Si", 0.1784, 0.1656, 0.8783], ["O", 0.3055, 0.6499, 0.6524], ["O", 0.5301, 0.3562, 0.9071], ["O", 0.5071, 0.5194, 0.6498]]}, "structure_after_r2scan": {"lattice_angstrom": [[9.567, 5.524, 0.0], [-9.567, 5.524, 0.0], [0.0, 0.0, 46.044]], "sites_fractional": [["Ga", 0.0006, 0.4973, 0.6084], ["Ga", 0.1677, 0.8297, 0.6089], ["Ga", 0.9976, 0.9958, 0.6085], ["Ga", 0.165, 0.3287, 0.6088], ["Ga", 0.3309, 0.6626, 0.6093], ["Ga", 0.331, 0.1626, 0.6087], ["Ga", 0.4995, 0.4988, 0.609], ["Ga", 0.6631, 0.8295, 0.6102], ["Ga", 0.4983, 0.9998, 0.6097], ["Ga", 0.6697, 0.3312, 0.6087], ["Ga", 0.8339, 0.6671, 0.6095], ["Ga", 0.8311, 0.1651, 0.6101], ["N", 0.1666, 0.6617, 0.5947], ["N", 0.3321, 0.9963, 0.5951], ["N", 0.1646, 0.162, 0.5947], ["N", 0.3325, 0.4975, 0.5958], ["N", 0.4966, 0.8295, 0.5961], ["N", 0.5016, 0.3326, 0.5961], ["N", 0.6661, 0.666, 0.5954], ["N", 0.8291, 0.9966, 0.5957], ["N", 0.6659, 0.1652, 0.5949], ["N", 0.836, 0.5013, 0.5955], ["N", 0.0013, 0.831, 0.5956], ["N", 0.9984, 0.3311, 0.5952], ["Ga", 0.1668, 0.666, 0.5527], ["Ga", 0.3335, 0.9995, 0.553], ["Ga", 0.1663, 0.1659, 0.5528], ["Ga", 0.3331, 0.4999, 0.5531], ["Ga", 0.4997, 0.833, 0.5535], ["Ga", 0.5004, 0.3333, 0.5533], ["Ga", 0.6668, 0.6672, 0.5531], ["Ga", 0.8324, 0.9997, 0.5534], ["Ga", 0.6668, 0.1664, 0.553], ["Ga", 0.834, 0.5006, 0.5531], ["Ga", 0.0003, 0.8331, 0.5531], ["Ga", 0.9995, 0.3328, 0.553], ["N", 0.0, 0.5, 0.5391], ["N", 0.1667, 0.8333, 0.5391], ["N", 0.0, 0.0, 0.5391], ["N", 0.1667, 0.3333, 0.5391], ["N", 0.3333, 0.6667, 0.5391], ["N", 0.3333, 0.1667, 0.5391], ["N", 0.5, 0.5, 0.5391], ["N", 0.6667, 0.8333, 0.5391], ["N", 0.5, 0.0, 0.5391], ["N", 0.6667, 0.3333, 0.5391], ["N", 0.8333, 0.6667, 0.5391], ["N", 0.8333, 0.1667, 0.5391], ["Ga", 0.0, 0.5, 0.4966], ["Ga", 0.1667, 0.8333, 0.4966], ["Ga", 0.0, 0.0, 0.4966], ["Ga", 0.1667, 0.3333, 0.4966], ["Ga", 0.3333, 0.6667, 0.4966], ["Ga", 0.3333, 0.1667, 0.4966], ["Ga", 0.5, 0.5, 0.4966], ["Ga", 0.6667, 0.8333, 0.4966], ["Ga", 0.5, 0.0, 0.4966], ["Ga", 0.6667, 0.3333, 0.4966], ["Ga", 0.8333, 0.6667, 0.4966], ["Ga", 0.8333, 0.1667, 0.4966], ["N", 0.1667, 0.6667, 0.4827], ["N", 0.3333, 1.0, 0.4827], ["N", 0.1667, 0.1667, 0.4827], ["N", 0.3333, 0.5, 0.4827], ["N", 0.5, 0.8333, 0.4827], ["N", 0.5, 0.3333, 0.4827], ["N", 0.6667, 0.6667, 0.4827], ["N", 0.8333, 1.0, 0.4827], ["N", 0.6667, 0.1667, 0.4827], ["N", 0.8333, 0.5, 0.4827], ["N", 0.0, 0.8333, 0.4827], ["N", 1.0, 0.3333, 0.4827], ["Ga", 0.1667, 0.6667, 0.4401], ["Ga", 0.3333, 1.0, 0.4401], ["Ga", 0.1667, 0.1667, 0.4401], ["Ga", 0.3333, 0.5, 0.4401], ["Ga", 0.5, 0.8333, 0.4401], ["Ga", 0.5, 0.3333, 0.4401], ["Ga", 0.6667, 0.6667, 0.4401], ["Ga", 0.8333, 1.0, 0.4401], ["Ga", 0.6667, 0.1667, 0.4401], ["Ga", 0.8333, 0.5, 0.4401], ["Ga", 0.0, 0.8333, 0.4401], ["Ga", 1.0, 0.3333, 0.4401], ["N", 0.0, 0.5, 0.4262], ["N", 0.1667, 0.8333, 0.4262], ["N", 0.0, 0.0, 0.4262], ["N", 0.1667, 0.3333, 0.4262], ["N", 0.3333, 0.6667, 0.4262], ["N", 0.3333, 0.1667, 0.4262], ["N", 0.5, 0.5, 0.4262], ["N", 0.6667, 0.8333, 0.4262], ["N", 0.5, 0.0, 0.4262], ["N", 0.6667, 0.3333, 0.4262], ["N", 0.8333, 0.6667, 0.4262], ["N", 0.8333, 0.1667, 0.4262], ["Ga", 0.0, 0.5, 0.3837], ["Ga", 0.1667, 0.8333, 0.3837], ["Ga", 0.0, 0.0, 0.3837], ["Ga", 0.1667, 0.3333, 0.3837], ["Ga", 0.3333, 0.6667, 0.3837], ["Ga", 0.3333, 0.1667, 0.3837], ["Ga", 0.5, 0.5, 0.3837], ["Ga", 0.6667, 0.8333, 0.3837], ["Ga", 0.5, 0.0, 0.3837], ["Ga", 0.6667, 0.3333, 0.3837], ["Ga", 0.8333, 0.6667, 0.3837], ["Ga", 0.8333, 0.1667, 0.3837], ["N", 0.1667, 0.6667, 0.3698], ["N", 0.3333, 1.0, 0.3698], ["N", 0.1667, 0.1667, 0.3698], ["N", 0.3333, 0.5, 0.3698], ["N", 0.5, 0.8333, 0.3698], ["N", 0.5, 0.3333, 0.3698], ["N", 0.6667, 0.6667, 0.3698], ["N", 0.8333, 1.0, 0.3698], ["N", 0.6667, 0.1667, 0.3698], ["N", 0.8333, 0.5, 0.3698], ["N", 0.0, 0.8333, 0.3698], ["N", 1.0, 0.3333, 0.3698], ["H", 0.3333, 1.0, 0.3477], ["H", 0.1667, 0.1667, 0.3477], ["H", 0.3333, 0.5, 0.3477], ["H", 0.5, 0.8333, 0.3477], ["H", 0.6667, 0.6667, 0.3477], ["H", 0.6667, 0.1667, 0.3477], ["H", 0.8333, 0.5, 0.3477], ["H", 0.0, 0.8333, 0.3477], ["H", 1.0, 0.3333, 0.3477], ["Ga", 0.0029, 0.5011, 0.0008], ["Ga", 0.1702, 0.838, 0.0009], ["Ga", 0.0052, 0.0067, 0.0022], ["Ga", 0.1668, 0.3329, 0.0013], ["Ga", 0.3319, 0.6669, 0.0005], ["Ga", 0.3365, 0.1707, 0.0005], ["Ga", 0.5031, 0.5033, 0.0008], ["Ga", 0.6659, 0.8372, 0.9989], ["Ga", 0.4978, 0.0028, 0.9974], ["Ga", 0.6667, 0.3363, 0.0006], ["Ga", 0.8342, 0.6699, 0.0004], ["Ga", 0.83, 0.1668, 0.9986], ["N", 0.1671, 0.6685, 0.0142], ["N", 0.3352, 0.0037, 0.0145], ["N", 0.1695, 0.1703, 0.0156], ["N", 0.3337, 0.5003, 0.0139], ["N", 0.499, 0.8356, 0.0133], ["N", 0.5031, 0.3381, 0.0147], ["N", 0.6699, 0.6734, 0.0141], ["N", 0.8342, 0.0024, 0.0128], ["N", 0.6659, 0.1688, 0.0136], ["N", 0.836, 0.5035, 0.0135], ["N", 0.0005, 0.8365, 0.0139], ["N", 0.9987, 0.3309, 0.0139], ["Ga", 0.1669, 0.667, 0.0565], ["Ga", 0.3345, 0.0008, 0.0563], ["Ga", 0.1677, 0.1675, 0.0572], ["Ga", 0.3335, 0.5, 0.0564], ["Ga", 0.4999, 0.8343, 0.0557], ["Ga", 0.5004, 0.3338, 0.0566], ["Ga", 0.6673, 0.6682, 0.0563], ["Ga", 0.8328, 0.0003, 0.0559], ["Ga", 0.666, 0.1664, 0.0558], ["Ga", 0.8335, 0.5003, 0.0562], ["Ga", 0.0001, 0.8335, 0.0565], ["Ga", 0.9993, 0.3322, 0.0563], ["N", 0.0, 0.5, 0.0703], ["N", 0.1667, 0.8333, 0.0703], ["N", 0.0, 0.0, 0.0703], ["N", 0.1667, 0.3333, 0.0703], ["N", 0.3333, 0.6667, 0.0703], ["N", 0.3333, 0.1667, 0.0703], ["N", 0.5, 0.5, 0.0703], ["N", 0.6667, 0.8333, 0.0703], ["N", 0.5, 0.0, 0.0703], ["N", 0.6667, 0.3333, 0.0703], ["N", 0.8333, 0.6667, 0.0703], ["N", 0.8333, 0.1667, 0.0703], ["Ga", 0.0, 0.5, 0.1128], ["Ga", 0.1667, 0.8333, 0.1128], ["Ga", 0.0, 0.0, 0.1128], ["Ga", 0.1667, 0.3333, 0.1128], ["Ga", 0.3333, 0.6667, 0.1128], ["Ga", 0.3333, 0.1667, 0.1128], ["Ga", 0.5, 0.5, 0.1128], ["Ga", 0.6667, 0.8333, 0.1128], ["Ga", 0.5, 0.0, 0.1128], ["Ga", 0.6667, 0.3333, 0.1128], ["Ga", 0.8333, 0.6667, 0.1128], ["Ga", 0.8333, 0.1667, 0.1128], ["N", 0.1667, 0.6667, 0.1267], ["N", 0.3333, 1.0, 0.1267], ["N", 0.1667, 0.1667, 0.1267], ["N", 0.3333, 0.5, 0.1267], ["N", 0.5, 0.8333, 0.1267], ["N", 0.5, 0.3333, 0.1267], ["N", 0.6667, 0.6667, 0.1267], ["N", 0.8333, 1.0, 0.1267], ["N", 0.6667, 0.1667, 0.1267], ["N", 0.8333, 0.5, 0.1267], ["N", 0.0, 0.8333, 0.1267], ["N", 1.0, 0.3333, 0.1267], ["Ga", 0.1667, 0.6667, 0.1692], ["Ga", 0.3333, 1.0, 0.1692], ["Ga", 0.1667, 0.1667, 0.1692], ["Ga", 0.3333, 0.5, 0.1692], ["Ga", 0.5, 0.8333, 0.1692], ["Ga", 0.5, 0.3333, 0.1692], ["Ga", 0.6667, 0.6667, 0.1692], ["Ga", 0.8333, 1.0, 0.1692], ["Ga", 0.6667, 0.1667, 0.1692], ["Ga", 0.8333, 0.5, 0.1692], ["Ga", 0.0, 0.8333, 0.1692], ["Ga", 1.0, 0.3333, 0.1692], ["N", 0.0, 0.5, 0.1831], ["N", 0.1667, 0.8333, 0.1831], ["N", 0.0, 0.0, 0.1831], ["N", 0.1667, 0.3333, 0.1831], ["N", 0.3333, 0.6667, 0.1831], ["N", 0.3333, 0.1667, 0.1831], ["N", 0.5, 0.5, 0.1831], ["N", 0.6667, 0.8333, 0.1831], ["N", 0.5, 0.0, 0.1831], ["N", 0.6667, 0.3333, 0.1831], ["N", 0.8333, 0.6667, 0.1831], ["N", 0.8333, 0.1667, 0.1831], ["Ga", 0.0, 0.5, 0.2256], ["Ga", 0.1667, 0.8333, 0.2256], ["Ga", 0.0, 0.0, 0.2256], ["Ga", 0.1667, 0.3333, 0.2256], ["Ga", 0.3333, 0.6667, 0.2256], ["Ga", 0.3333, 0.1667, 0.2256], ["Ga", 0.5, 0.5, 0.2256], ["Ga", 0.6667, 0.8333, 0.2256], ["Ga", 0.5, 0.0, 0.2256], ["Ga", 0.6667, 0.3333, 0.2256], ["Ga", 0.8333, 0.6667, 0.2256], ["Ga", 0.8333, 0.1667, 0.2256], ["N", 0.1667, 0.6667, 0.2395], ["N", 0.3333, 1.0, 0.2395], ["N", 0.1667, 0.1667, 0.2395], ["N", 0.3333, 0.5, 0.2395], ["N", 0.5, 0.8333, 0.2395], ["N", 0.5, 0.3333, 0.2395], ["N", 0.6667, 0.6667, 0.2395], ["N", 0.8333, 1.0, 0.2395], ["N", 0.6667, 0.1667, 0.2395], ["N", 0.8333, 0.5, 0.2395], ["N", 0.0, 0.8333, 0.2395], ["N", 1.0, 0.3333, 0.2395], ["H", 0.3333, 1.0, 0.2617], ["H", 0.1667, 0.1667, 0.2617], ["H", 0.3333, 0.5, 0.2617], ["H", 0.5, 0.8333, 0.2617], ["H", 0.6667, 0.6667, 0.2617], ["H", 0.6667, 0.1667, 0.2617], ["H", 0.8333, 0.5, 0.2617], ["H", 0.0, 0.8333, 0.2617], ["H", 1.0, 0.3333, 0.2617], ["Hf", 0.7824, 0.6018, 0.8311], ["O", 0.34, 0.4945, 0.9153], ["Si", 0.6666, 0.4789, 0.7695], ["Si", 0.1644, 0.6561, 0.6621], ["O", 0.97, 0.4609, 0.7395], ["O", 0.7104, 0.3593, 0.6485], ["Hf", 0.007, 0.1595, 0.6711], ["Hf", 0.8446, 0.3421, 0.9348], ["Hf", 0.0291, 0.2994, 0.7449], ["O", 0.259, 0.7075, 0.7994], ["O", 0.6094, 0.6263, 0.9074], ["O", 0.6655, 0.1938, 0.9132], ["O", 0.2813, 0.9779, 0.7112], ["N", 0.9702, 0.8272, 0.7127], ["O", 0.1382, 0.1151, 0.6955], ["O", 0.0457, 0.033, 0.9613], ["Hf", 0.4474, 0.4852, 0.8787], ["O", 0.1477, 0.7673, 0.7529], ["O", 0.9935, 0.295, 0.7016], ["O", 0.3174, 0.6402, 0.9604], ["O", 0.0113, 0.1041, 0.7525], ["O", 0.1675, 0.7891, 0.6474], ["O", 0.149, 0.3022, 0.6475], ["O", 0.6675, 0.3531, 0.9597], ["O", 0.0222, 0.0659, 0.8657], ["O", 0.6958, 0.753, 0.8366], ["O", 0.9908, 0.6279, 0.7991], ["O", 0.6598, 0.3268, 0.7552], ["Hf", 0.6793, 0.5196, 0.9335], ["O", 0.6827, 0.1969, 0.8549], ["O", 0.9688, 0.9789, 0.6483], ["Hf", 0.972, 0.645, 0.7231], ["O", 0.3669, 0.0197, 0.9074], ["Si", 0.677, 0.0493, 0.8537], ["O", 0.3195, 0.2148, 0.7332], ["Hf", 0.1614, 0.475, 0.9317], ["Hf", 0.4937, 0.6715, 0.9361], ["O", 0.5205, 0.0076, 0.6487], ["Hf", 0.8449, 0.8261, 0.6791], ["O", 0.6797, 0.6191, 0.7923], ["Hf", 0.279, 0.8368, 0.927], ["O", 0.2714, 0.3172, 0.868], ["O", 0.19, 0.9015, 0.802], ["Hf", 0.1116, 0.0096, 0.7314], ["N", 0.4861, 0.0082, 0.9567], ["Hf", 0.0226, 0.6542, 0.8813], ["O", 0.1689, 0.6324, 0.9096], ["O", 0.9909, 0.3392, 0.9117], ["O", 0.388, 0.4727, 0.7067], ["Hf", 0.3409, 0.8314, 0.7241], ["N", 0.0937, 0.8202, 0.9072], ["O", 0.2501, 0.3852, 0.7541], ["Hf", 0.2903, 0.5602, 0.7777], ["Hf", 0.1024, 0.9436, 0.8351], ["Hf", 0.9896, 0.8489, 0.9373], ["N", 0.3329, 0.19, 0.9602], ["Hf", 0.8671, 0.0466, 0.7914], ["O", 0.7037, 0.8664, 0.7832], ["Hf", 0.8358, 0.8981, 0.8702], ["O", 0.7985, 0.1563, 0.9586], ["O", 0.8595, 0.8697, 0.9106], ["N", 0.9367, 0.7748, 0.8543], ["O", 0.0811, 0.4287, 0.7841], ["O", 0.0039, 0.0042, 0.8081], ["Hf", 0.6395, 0.0023, 0.9312], ["Hf", 0.6614, 0.4878, 0.6731], ["Hf", 0.3457, 0.1559, 0.6884], ["O", 0.5289, 0.3215, 0.6947], ["O", 0.7208, 0.4342, 0.8006], ["Hf", 0.6523, 0.9935, 0.674], ["O", 0.1565, 0.6738, 0.6972], ["O", 0.5183, 0.4567, 0.7557], ["O", 0.6118, 0.4738, 0.8559], ["O", 0.2513, 0.0774, 0.8613], ["O", 0.4691, 0.8213, 0.9157], ["Si", 0.6318, 0.7294, 0.8036], ["O", 0.5231, 0.9291, 0.8428], ["N", 0.8329, 0.172, 0.6514], ["O", 0.1619, 0.3083, 0.96], ["O", 0.0079, 0.4717, 0.9615], ["O", 0.1935, 0.734, 0.8555], ["N", 0.8346, 0.2042, 0.7685], ["O", 0.5367, 0.5394, 0.9617], ["O", 0.6596, 0.6586, 0.6944], ["Si", 0.1434, 0.7514, 0.7887], ["O", 0.4841, 0.8204, 0.6968], ["Si", 0.1852, 0.179, 0.9483], ["O", 0.6971, 0.1689, 0.7018], ["Hf", 0.3615, 0.7447, 0.8399], ["O", 0.3264, 0.664, 0.7437], ["O", 0.8608, 0.496, 0.853], ["Hf", 0.476, 0.6367, 0.6793], ["O", 0.024, 0.5066, 0.651], ["O", 0.6478, 0.8485, 0.9584], ["O", 0.6417, 0.8189, 0.6513], ["O", 0.17, 0.1539, 0.9135], ["O", 0.7958, 0.0521, 0.8318], ["Hf", 0.6564, 0.1576, 0.7442], ["Hf", 0.8514, 0.3371, 0.6763], ["O", 0.7138, 0.9938, 0.8844], ["Si", 0.3778, 0.3808, 0.7355], ["O", 0.8355, 0.5061, 0.6943], ["Hf", 0.4731, 0.1695, 0.9338], ["O", 0.3298, 0.1487, 0.6475], ["O", 0.4877, 0.9789, 0.7486], ["O", 0.8163, 0.67, 0.6493], ["O", 0.1595, 0.8369, 0.9614], ["O", 0.8228, 0.986, 0.6934], ["O", 0.4625, 0.6584, 0.8038], ["O", 0.8384, 0.6765, 0.9592], ["N", 0.827, 0.4938, 0.9095], ["O", 0.4011, 0.6142, 0.8601], ["Hf", 0.6913, 0.3565, 0.8766], ["O", 0.8203, 0.5773, 0.7536], ["Hf", 0.8882, 0.4308, 0.7791], ["Si", 0.1832, 0.1575, 0.8781], ["O", 0.3046, 0.643, 0.6519], ["O", 0.5349, 0.3503, 0.9068], ["O", 0.5069, 0.5131, 0.6495]]}, "definitions": "The barrier for holes is the channel's valence edge less the insulator's, and that for electrons is the insulator's conduction edge less the channel's. By our own rule, the glass's valence edge passes over one filled level for every 20 anions, which in oxides usually puts it 0.2 to 0.7 eV under the highest, and with nitrogen can put it further. Its conduction edge passes over up to as many empty levels that are spread over fewer than ten atoms.", "run_times": ["r²SCAN and HSE06 on the channel's crystal (4 atoms): 11 s on 16 vCPUs (Intel Xeon).", "melt, quench and vibrations of the glass with PET-MAD, 6 runs (102 atoms): 1,653 to 2,771 s each on 4 vCPUs (AMD EPYC).", "r²SCAN relaxation of the glass in the DFT code, 6 runs (102 atoms): 158 to 763 s each on 16 vCPUs (AMD EPYC, Intel Xeon).", "levels of the glass in the DFT code, once with HSE06 and twice with dielectric-dependent PBE0, 6 runs (102 atoms): 410 to 1,127 s each on 16 vCPUs (AMD EPYC, Intel Xeon).", "melt and quench of the insulator on the channel with PET-MAD, 10 runs (287 atoms): 682 to 1,958 s each on 16 vCPUs (AMD EPYC, Intel Xeon).", "r²SCAN relaxation of the stack in the DFT code, 10 runs (377 atoms): 469 to 1,076 s each on 16 vCPUs (AMD EPYC, Intel Xeon)."]}